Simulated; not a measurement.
{"formula": "C16H11ClN2OS2", "space_group": "P-1", "property": "orbital make-up of the electronic states", "method": {"name": "r²SCAN+rVV10, with Löwdin's projections of the states", "program": "our DFT code", "known_error": "In our tests on 61 crystals, our DFT code and VASP agreed within 0.05 eV on a centre and 1 point on a share nine times in ten, but another choice of orbitals often changes a share by 10 to 60% of itself, and typically moves a centre by 0.1 eV, or by 0.3 for an early metal's d and 0.7 for a metal's p."}, "notes": ["Our DFT code projects the states on free atoms' orbitals, made orthogonal by Löwdin's method, and our own script averages over energy, so counts and shares are approximate.", "A shell's centre is the mean energy of the middle 80% of its filled states, over all its element's atoms, and its marks are the means around their 10% and 90% points. Its count includes its share of the bonds, so a formally empty shell has one too.", "What a shell has below the lowest energy that is counted, as in the 2s bands of N, O and F, is left out, so its count can be short.", "Energies are from the valence-band top, and states are counted down to −12 eV. A shell may have gaps between its marks, so its centre is a mean and needn't be a level. Weight in a distant band can pull a mark far out, and the centre too.", "The shares of the highest filled and the lowest empty state are means over any states that are degenerate with them. Those within 0.3 eV can differ, since a flatter band nearby can outweigh that state.", "The rest of the states lies in shells that aren't named, such as most elements' outer s, or in no orbital, as between the atoms.", "The remaining notes are on the crystal's structure and ground state.", "In a crystal of molecules, the gap in r²SCAN+rVV10 was typically 35 to 45% narrower than by G₀W₀ in our tests."], "values": {"filled_shells": {"C 2p": {"electrons_per_atom": 2.8, "centre_eV": -4.68, "lower_mark_eV": -9.5, "upper_mark_eV": -0.8}, "H 1s": {"electrons_per_atom": 0.7, "centre_eV": -5.51, "lower_mark_eV": -9.8, "upper_mark_eV": -2.8}, "O 2p": {"electrons_per_atom": 4.6, "centre_eV": -3.31, "lower_mark_eV": -6.6, "upper_mark_eV": -0.6}, "N 2p": {"electrons_per_atom": 3.3, "centre_eV": -3.89, "lower_mark_eV": -9.6, "upper_mark_eV": -0.7}, "S 3p": {"electrons_per_atom": 3.8, "centre_eV": -3.26, "lower_mark_eV": -7.4, "upper_mark_eV": -0.3}, "Cl 3p": {"electrons_per_atom": 5.1, "centre_eV": -2.94, "lower_mark_eV": -6.2, "upper_mark_eV": -1.1}}, "shares_within_0.3_eV_of_the_valence_band_top_percent": {"C 2p": 45, "S 3p": 30, "Cl 3p": 10, "N 2p": 8, "O 2p": 3, "H 1s": 2, "the rest": 1}, "shares_within_0.3_eV_of_the_conduction_band_bottom_percent": {"C 2p": 53, "O 2p": 18, "N 2p": 14, "S 3p": 12, "the rest": 3}, "shares_of_the_highest_filled_state_percent": {"S 3p": 59, "C 2p": 19, "N 2p": 15, "H 1s": 3, "O 2p": 2, "Cl 3p": 1, "the rest": 1}, "shares_of_the_lowest_empty_state_percent": {"C 2p": 57, "O 2p": 18, "N 2p": 12, "S 3p": 10, "H 1s": 1, "the rest": 3}}, "structure": {"cell": {"a": 7.981, "b": 8.812, "c": 12.142, "alpha": 104.5, "beta": 93.13, "gamma": 113.71}, "sites": [["C", "2i", 0.0367, 0.3267, 0.2898], ["C", "2i", 0.0426, 0.1847, 0.2111], ["C", "2i", 0.1668, 0.2174, 0.5551], ["C", "2i", 0.1716, 0.2896, 0.6714], ["C", "2i", 0.2019, 0.458, 0.357], ["C", "2i", 0.2112, 0.1753, 0.1986], ["C", "2i", 0.2188, 0.0268, 0.11], ["C", "2i", 0.2413, 0.7175, 0.0653], ["C", "2i", 0.2549, 0.1097, 0.5211], ["C", "2i", 0.2531, 0.4755, 0.9332], ["C", "2i", 0.2601, 0.2489, 0.7546], ["C", "2i", 0.2636, 0.3106, 0.8799], ["C", "2i", 0.3448, 0.0704, 0.6038], ["C", "2i", 0.3438, 0.1367, 0.7197], ["C", "2i", 0.371, 0.45, 0.348], ["C", "2i", 0.3749, 0.3086, 0.2682], ["H", "2i", 0.0856, 0.9181, 0.8424], ["H", "2i", 0.0939, 0.6643, 0.7029], ["H", "2i", 0.0937, 0.2448, 0.4905], ["H", "2i", 0.1036, 0.3737, 0.6975], ["H", "2i", 0.097, 0.9606, 0.0417], ["H", "2i", 0.252, 0.0555, 0.4301], ["H", "2i", 0.3434, 0.0677, 0.0715], ["H", "2i", 0.4087, 0.1037, 0.785], ["H", "2i", 0.4146, 0.9875, 0.5782], ["H", "2i", 0.4975, 0.5542, 0.4016], ["H", "2i", 0.5073, 0.3042, 0.2582], ["O", "2i", 0.2794, 0.228, 0.9445], ["N", "2i", 0.2568, 0.7357, 0.9606], ["N", "2i", 0.2629, 0.5969, 0.8867], ["S", "2i", 0.2225, 0.8672, 0.1806], ["S", "2i", 0.2365, 0.5258, 0.0789], ["Cl", "2i", 0.2007, 0.6391, 0.4552]], "relaxed_in": "r²SCAN+rVV10", "starting_structure": "a measured one from the Crystallography Open Database"}, "ground_state": {"method": "r²SCAN+rVV10", "program": "our DFT code", "energy_above_hull_meV_per_atom": 301, "magnetic_order": "none"}, "notes_on_the_results": {"notes": ["The remaining notes are on the crystal's structure and ground state.", "Its volume ends 7% smaller than in the measured structure from which it began. The calculation leaves out thermal and zero-point expansion."]}, "run_times": {"this_property": ["Our DFT code, r²SCAN+rVV10 single point with density of states (66 atoms, 48 k-points, 320-point k-mesh for the density of states): 5.2 min on 16 vCPUs (Intel Xeon)."]}}